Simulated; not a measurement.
{"formula": "Mo2SeS3", "space_group": "P3m1", "property": "thermal expansion", "method": {"name": "the quasi-harmonic approximation to first order (Grüneisen's relation), by finite displacements in r²SCAN+rVV10", "program": "The DFT code for the forces and stresses, with our own scripts for the phonons and their sums", "known_error": "In our test of r²SCAN+rVV10 on four simple layered crystals, none of them a halide, a metal or a magnet, the mean coefficient was up to 15% from the measured one, and an axis's up to a third."}, "notes": ["The phonons are frozen waves at the 4 distinct wavevectors of a superlattice 12.6 Å across, in supercells of up to 24 atoms, with the crystal pulled and pushed by up to 0.8%. The modes that bend and part the layers lie in a small part of the zone, so our own scripts interpolate the force constants to a dense mesh, leaving out the long-range field of any polar mode.", "The modes and the stiffness are kept as at 0 K, so above 300 K a real crystal's coefficient usually rises further than these do.", "The full quasi-harmonic approximation, which lets the crystal soften as it swells and here, as a simplification, takes each frequency as a straight line in the strain, tends to overshoot in insulators.", "The listed modes are at the volume of 0 K, and their Grüneisen parameters are for pressure from all sides. A single mode's is less sure than a group's, above all at a low frequency.", "Left out are defects, melting and other changes of phase, and any anharmonicity beyond the modes' shift with strain.", "A mean coefficient is over the directions, and at one temperature unless a range is named. The bulk moduli are Reuss's bound. Those at 0 and 300 K are the static lattice's at those temperatures' volumes, so they have only the softening that comes from swelling. The modes are grouped by frequency, and their Grüneisen parameters are weighted by heat capacity. Those, the thermal pressures and any compliances are at the volume of 0 K with zero-point motion, and the mean coefficient is the thermal pressure over three times the modulus there.", "Wavevectors q are in the reciprocal axes of the conventional cell."], "caution": "The crystal's structure or ground state is in some doubt; see the notes after the results.", "values": {"mean_linear_expansion_at_300_K_1e-6_per_K": 7.5, "expansion_by_axis_at_300_K_1e-6_per_K": {"a": 6.4, "b": 6.4, "c": 9.8}, "thermal_pressure_by_axis_at_300_K_MPa_per_K": {"a": 1.8, "b": 1.8, "c": 0.6}, "compliances_at_0_K_per_TPa": {"S11 + S12": 3.72, "S13": -0.81, "S33": 21.4}, "mean_linear_expansion_by_temperature_1e-6_per_K": {"100 K": 4.4, "200 K": 6.7, "300 K": 7.5, "400 K": 7.9, "500 K": 8.0, "700 K": 8.2, "1000 K": 8.3, "1300 K": 8.3}, "mean_linear_expansion_from_300_to_1000_K_1e-6_per_K": 8.1, "fully_quasi_harmonic_expansion_at_300_K_1e-6_per_K": 7.9, "mean_gruneisen_parameter_at_300_K": 0.46, "mean_frequency_by_third_of_the_modes_cm-1": {"lowest": 144, "middle": 290, "highest": 380}, "gruneisen_parameter_by_third_of_the_modes": {"lowest": 0.7, "middle": 0.3, "highest": 0.3}, "part_of_mean_expansion_by_third_of_the_modes_1e-6_per_K": {"lowest": 4.3, "middle": 1.7, "highest": 1.5}, "thermal_pressure_at_300_K_MPa_per_K": 0.88, "zero_point_swelling_percent_of_volume": 0.38, "volume_at_300_K_Å3_per_atom": 18.83, "density_at_300_K_g_per_cm3": 5.4, "static_bulk_modulus_GPa": 40, "bulk_modulus_at_0_K_GPa": 39, "bulk_modulus_at_300_K_GPa": 37, "heat_capacity_at_constant_pressure_at_300_K_J_per_K_mol_atoms": 21.5, "specific_heat_at_300_K_J_per_g_K": 0.351, "calculated_wavevectors": [{"at": "Γ", "modes_as_cm-1_and_gruneisen_parameter": [[29, 6.4], [29, 6.4], [51, 8.3], [209, 0.23], [209, 0.23], [282, 0.28], [282, 0.28], [296, 0.26], [357, 0.22], [357, 0.22], [377, 0.23], [377, 0.23], [410, 0.26], [446, 0.24], [466, 0.23]]}, {"at": "q = (1/4, 0, 0)", "modes_as_cm-1_and_gruneisen_parameter": [[84, 1.4], [96, 1.4], [98, 0.4], [112, 0.6], [153, 0.4], [176, 0.4], [224, 0.23], [246, 0.31], [281, 0.28], [293, 0.28], [321, 0.34], [353, 0.26], [357, 0.29], [364, 0.29], [369, 0.27], [408, 0.25], [411, 0.33], [418, 0.29]]}, {"at": "M", "modes_as_cm-1_and_gruneisen_parameter": [[130, 0.3], [155, 0.4], [156, 0.3], [175, 0.54], [189, 0.24], [232, 0.22], [237, 0.24], [250, 0.38], [286, 0.28], [302, 0.31], [328, 0.44], [346, 0.3], [353, 0.33], [357, 0.33], [361, 0.4], [380, 0.36], [387, 0.37], [404, 0.35]]}, {"at": "q = (1/4, 1/4, 0)", "modes_as_cm-1_and_gruneisen_parameter": [[142, 0.5], [162, 0.3], [166, 0.6], [169, 0.3], [183, 0.34], [215, 0.23], [243, 0.36], [262, 0.29], [272, 0.27], [316, 0.37], [331, 0.39], [343, 0.32], [357, 0.33], [362, 0.33], [366, 0.35], [371, 0.36], [373, 0.38], [397, 0.34]]}]}, "structure": {"cell": {"a": 3.205, "c": 12.595}, "sites": [["Mo", "1a", 0, 0, 0], ["Mo", "1b", "1/3", "2/3", 0.4899], ["Se", "1a", 0, 0, 0.6252], ["S", "1a", 0, 0, 0.3682], ["S", "1b", "1/3", "2/3", 0.1228], ["S", "1b", "1/3", "2/3", 0.8773]], "relaxed_in": "r²SCAN+rVV10", "starting_structure": "a calculated one from the Materials Project"}, "ground_state": {"method": "r²SCAN+rVV10", "program": "dft", "energy_above_hull_meV_per_atom": 7, "magnetic_order": "none"}, "notes_on_the_results": {"notes": ["As a check, a set that samples the zone more coarsely (the 3 distinct wavevectors of a superlattice 9.6 Å across, in supercells of up to 18 atoms) gives a mean coefficient of 7.3 × 10⁻⁶/K and a mean Grüneisen parameter of 0.45, both at 300 K. Along an axis the two sets' coefficients differ by up to 0.4 × 10⁻⁶/K.", "In the coarser set of wavevectors, the Grüneisen parameters of the groups of modes differ by up to 0.03, and their mean frequencies by up to 1%.", "No mode at these wavevectors has a negative Grüneisen parameter.", "In DFT the crystal has no imaginary mode at the wavevectors that were calculated for these numbers, at the volume that it has at rest. It is stable throughout the zone in the learned potentials PET-OMAD and PET-MAD, on structures that the potentials relaxed and DFT didn't.", "A separate calculation of its harmonic spectrum, by frozen waves, found no imaginary mode at its own wavevectors.", "The remaining notes are on the crystal's structure and ground state.", "An estimate puts this formula's other structure higher. It rests on a stored DFT result in the DFT code's r²SCAN, shifted by a fit to the scale of the DFT code's r²SCAN+rVV10. Only the shift depends on a structure that a learned potential relaxed.", "At its size, the gap in r²SCAN+rVV10 is typically 20 to 40% too narrow, by our tests, and can be under half the real one."]}, "run_times": {"this_property": ["The learned potential PET-OMAD, relaxation, and quasi-harmonic phonons in supercells (6-atom unit cell): 64 s on 4 vCPUs (AMD EPYC).", "The learned potential PET-MAD, relaxation, and quasi-harmonic phonons in supercells (6-atom unit cell): 44 s on 4 vCPUs (Intel Xeon).", "The learned potential PET-OMat, relaxation (6 atoms): 9 s on 4 vCPUs (AMD EPYC).", "r²SCAN+rVV10 single point, 20 runs (6 atoms, 676 k-points): 17 to 25 s each on 4 vCPUs (Intel Xeon), summing to 7.1 min.", "r²SCAN+rVV10 single point, 300 runs: from 7 s (6 atoms, 520 k-points) to 83 s (24 atoms, 112 k-points) on 16 vCPUs, summing to 2.3 h.", "Together these used 38 vCPU-hours."]}}